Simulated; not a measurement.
{"formula": "CoAl2Se4", "space_group": "R-3m", "property": "magnetic ground state among collinear orders", "method": {"name": "r²SCAN+rVV10", "program": "our DFT code", "known_error": "On insulators without a U in our tests, it told rightly whether a magnet has a net moment or is an antiferromagnet in 124 of 135, missed measured ordered moments by 0.4 μB on average, and gave an order to 9 of 22 that really have none. Its competing phases and elements may have used any of our builds. Put on one zero, their energies agreed within 0.13 meV per atom in nine of ten, but about one magnetic run in fifty ended in another state."}, "notes": ["The moments are spins alone, and a site's is that within a sphere whose radius is about 0.4 of its atom's shortest bond.", "Without a U, the gap in r²SCAN+rVV10 of a compound with moments on an open d shell can be several times too narrow.", "r²SCAN puts the magnetic metals Cr, Fe and Co too low in energy beside many of their compounds, so this crystal's energy above the hull may be too high."], "caution": "Some of these results are doubtful; see the notes after them.", "values": {"magnetic_order": "antiferromagnetic", "kind_of_order_is_decided_in_this_method": false, "net_moment_μB_per_formula_unit": 0.0, "site_moments_μB": {"Co": [2.42, -2.42]}, "list_of_orders": [{"order": "the ground state's order (spins opposed in 2/3 of the Co–Co pairs at 3.80 Å, 1/3 at 6.58 Å and 2/3 at 13.00 Å)", "energy_meV_per_magnetic_atom": -291}, {"order": "spins opposed in 2/3 of the Co–Co pairs at 3.80 Å, 2/3 at 6.58 Å and 1/3 at 13.00 Å", "energy_meV_per_magnetic_atom": -273}, {"order": "spins opposed in 2/3 of the Co–Co pairs at 3.80 Å, 2/3 at 6.58 Å and 2/3 at 13.00 Å", "energy_meV_per_magnetic_atom": -273}, {"order": "spins opposed in none of the Co–Co pairs at 3.80 Å, none at 6.58 Å and all at 13.00 Å", "energy_meV_per_magnetic_atom": -190}, {"order": "parallel spins (1.9 μB on Co)", "energy_meV_per_magnetic_atom": 0}]}, "structure": {"cell": {"a": 3.796, "c": 38.435}, "sites": [["Co", "3a", 0, 0, 0], ["Al", "6c", 0, 0, 0.2388], ["Se", "6c", 0, 0, 0.1229], ["Se", "6c", 0, 0, 0.2989]], "relaxed_in": "r²SCAN+rVV10", "starting_structure": "a calculated one from the Alexandria database"}, "ground_state": {"method": "r²SCAN+rVV10", "program": "our DFT code", "energy_above_hull_meV_per_atom": 42}, "repeats": [{"of": "relaxation and ground state", "report": ["VASP relaxed CoAl₂Se₄ again in r²SCAN+rVV10, from our DFT code's structure but with its own starting spins, with VASP's own PAW files and energies of the elements. Our DFT code's values are in brackets.", "It has space group R-3m, with a = 3.745 Å (3.796 Å), c = 38.109 Å (38.435 Å), and no atom shifted by more than 0.102 Å within the cell.", "Formation energy: −0.741 eV per atom (−0.756).", "Volume: 22.05 Å³ per atom (22.84).", "Gap: 0.00 eV (0.60).", "Net moment: 0.00 μB per formula unit (0.00).", "Largest site moment: 1.13 μB (2.42).", "Magnetism: undecided, since the lowest states are too close to rank with confidence. One has a net moment of 1.0 μB per formula unit, and the results here are for another, which is antiferromagnetic, with no net moment. Spins are parallel out to 11.24 Å, and opposed in all of the Co–Co pairs at 12.89 Å and in none at 12.97 Å. The spins form alternating (001) layers, 12.7 Å apart. The moments within atomic spheres, whose radii are about 0.4 of each atom's shortest bond and so grow with it, are Co ±1.13, Se2 ±0.07 μB.", "This is the lowest state found from ten collinear starts. On the structure relaxed from parallel spins, rougher runs with fewer k-points give the states these energies in meV per Co, by the share of Co–Co pairs that are opposed: parallel, 0; this order (none at 3.75 Å, none at 6.49 Å and all at 12.88 Å), +0.6; 2/3 at 3.75 Å, 1/3 at 6.49 Å and 1/3 at 12.88 Å (2.3 μB on Co), +59; 1/3 at 3.75 Å, 2/3 at 6.49 Å and 1/6 at 12.88 Å, +61. With each relaxed and with the full k-points, this state lies 6.1 meV per Co below parallel spins. The list leaves out further states, from +126 up.", "The Co ions lie on a symmetry axis with their d level partly filled, and no run started from a Jahn–Teller distortion that alternates from ion to ion. So r²SCAN+rVV10 could have missed a gap that needs such a distortion, or an order of the orbitals or charges."], "run_times": {"this_calculation": ["VASP, r²SCAN+rVV10 single point, 10 runs (light settings): from 1.7 min (7 atoms, 49 k-points, spin-polarised) to 19 min (7 atoms, 196 k-points, spin-polarised) on 4 vCPUs (AMD EPYC), summing to 77 min.", "VASP, r²SCAN+rVV10 single point, 6 runs (spin-polarised, light settings): from 4.3 min (14 atoms, 100 k-points) to 34 min (28 atoms, 100 k-points) on 16 vCPUs, summing to 79 min.", "VASP, r²SCAN+rVV10 single point (28 atoms, 400 k-points, spin-polarised, light settings): 4.9 h on 32 vCPUs (Intel Xeon).", "The learned potential PET-OMat, finite-difference Hessian to precondition DFT's relaxation, 9 runs: from 8 s (28 atoms) to 11 s (14 atoms) on 4 vCPUs, summing to 87 s.", "VASP, r²SCAN+rVV10 relaxation, 5 runs (spin-polarised): from 11 min (7 atoms, 432 k-points, 3 steps) to 35 min (14 atoms, 70 k-points, 5 steps) on 16 vCPUs, summing to 97 min.", "VASP, r²SCAN+rVV10 relaxation, 4 runs (spin-polarised): from 18 min (14 atoms, 162 k-points, 3 steps) to 39 min (28 atoms, 36 k-points, 4 steps) on 32 vCPUs (AMD EPYC), summing to 1.9 h.", "VASP, r²SCAN+rVV10 single point with band energies (14 atoms, 196 k-points, bands at 48 k-points, spin-polarised): 11 min on 16 vCPUs (AMD EPYC).", "Together these used 271 vCPU-hours."]}}], "notes_on_the_results": {"notes": ["By their coarse meshes of k-points, the list's energies can be several meV off.", "The magnetic order is undecided, since the states that were compared may fill their orbitals differently. The values are for the one that ends lowest. Spins are opposed in 2/3 of the Co–Co pairs at 3.80 Å.", "This is the lowest state found from 18 collinear starts. The list's distances and energies, per Co, are from rougher runs with fewer k-points, on one structure close to the final one. With the two compared states relaxed and with the full k-points, this state lies 102 meV per Co below parallel spins. In the list, the state at 0 is a metal.", "This order drops a symmetry axis through the Co ions, whose partly filled d level can then take a filling of its orbitals that parallel spins may have missed. So its difference from parallel spins may not be a coupling of the spins, and the order is in doubt.", "In its magnetic order, a distortion strains the crystal by up to 0.5% and shifts atoms by up to 0.02 Å, which is averaged out in the structure that is given. Before that averaging, Co has 6 Se (4 at 2.55 and 2 at 2.58 Å)."]}}